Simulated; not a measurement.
{"formula": "C5H6Cl2HgI2N2", "space_group": "P-1", "property": "refractive index and optical absorption", "method": {"name": "r²SCAN+rVV10 by independent particles, moved to HSE06's gap, without excitons, local fields, phonons or spin–orbit coupling", "program": "dft", "known_error": "In our tests on three crystals of molecules or rare-gas atoms the refractive index was 6 to 9% too high, partly because their relaxed cells are denser than the measured ones."}, "notes": ["Local fields, which are strong in a molecule or a molecular ion, would lower the index most along its bonds, and can halve the birefringence. If p, d or f levels of Hg and I form a band edge, spin–orbit coupling mixes them, which can brighten a weak or forbidden transition, though not one that parity forbids, and can shrink the spread between polarisations.", "The onsets rest on HSE06's gap, which is too narrow in such crystals, and leave out excitons, which lower a real edge and so take back much of that error, or reverse it. In our two tests, that gap lay 0.3 and 0.4 eV above the measured edge of absorption.", "Coordinates of k are in the reciprocal axes of the conventional cell.", "The remaining notes are on the crystal's structure and ground state.", "In a crystal of molecules, the gap in r²SCAN+rVV10 was typically 35 to 45% narrower than by G₀W₀ in our tests.", "With spin–orbit coupling a gap in r²SCAN+rVV10 is usually too narrow, so it needn't be nearer the real one than the gap without."], "caution": "Some of these results are doubtful; see the notes after them.", "structure": {"cell": {"a": 6.959, "b": 8.599, "c": 11.004, "alpha": 66.56, "beta": 81.01, "gamma": 79.33}, "sites": [["Hg", "2i", 0.2407, 0.1464, 0.4935], ["C", "2i", 0.2105, 0.1233, 0.1808], ["C", "2i", 0.2536, 0.4325, 0.0694], ["C", "2i", 0.2608, 0.3168, 0.2896], ["C", "2i", 0.276, 0.558, 0.1099], ["C", "2i", 0.3091, 0.5739, 0.3278], ["N", "2i", 0.2447, 0.2848, 0.1814], ["N", "2i", 0.2806, 0.484, 0.2459], ["H", "2i", 0.0608, 0.134, 0.1575], ["H", "2i", 0.2011, 0.6881, 0.3084], ["H", "2i", 0.2317, 0.0246, 0.279], ["H", "2i", 0.2877, 0.4896, 0.4318], ["H", "2i", 0.3152, 0.091, 0.107], ["H", "2i", 0.4572, 0.6086, 0.3058], ["I", "2i", 0.2198, 0.1778, 0.7323], ["I", "2i", 0.2488, 0.7904, 0.5655], ["Cl", "2i", 0.2304, 0.4454, 0.9155], ["Cl", "2i", 0.2849, 0.7672, 0.0169]], "relaxed_in": "r²SCAN+rVV10", "starting_structure": "a measured one from the Crystallography Open Database"}, "values": {"refractive_index_at_long_wavelengths": 1.9, "electronic_permittivity": 3.6, "refractive_index_at_589_nm": 1.96, "refractive_index_at_589_nm_by_polarisation": {"nearly perpendicular to the bc plane": 1.79, "at 52° from c": 2.01, "at 30° from b": 2.06}, "birefringence_at_long_wavelengths": 0.237, "birefringence_at_589_nm": 0.265, "abbe_number": 20, "onset_of_direct_absorption_at_1_per_μm_eV": 4.22, "onset_above_band_gap_eV": 0.1, "onset_of_direct_absorption_at_10_per_μm_eV": 4.32, "direct_absorption_at_589_nm_per_μm": 0, "efficiency_of_an_ideal_solar_cell_0.5_μm_thick_by_direct_absorption_percent": 0.0}, "ground_state": {"method": "r²SCAN+rVV10", "program": "dft", "energy_above_hull_meV_per_atom": 312, "magnetic_order": "none"}, "notes_on_the_results": {"notes": ["Every transition is moved up by 0.74 eV, which makes the least direct gap 4.20 eV, as in HSE06. The band gap in HSE06 is 4.13 eV, and without phonons nothing is absorbed between the two.", "The transition across r²SCAN+rVV10's least direct gap, at the zone-boundary point k = (0, 0, 0.5), is forbidden or nearly so: its Kane energy 2|p|²/m is under 0.01 eV. The first transition at that point whose mean Kane energy is 1 eV or more lies 0.14 eV higher.", "Some polarisation reaches 1 per μm at 4.21 eV, and at 4.32 eV all of them do, a spread of 0.11 eV. The first polarisation lies at 10° from b and the last at 29° from c, 87° apart.", "Up to 11 eV, the mean ε₂, smoothed by 0.1 eV, has 5 peaks, of which the lowest in energy and the most prominent are 3.3 at 4.6 eV, 3.6 at 5.4 eV, 5.4 at 6.2 eV and 3.6 at 7.1 eV.", "Spin–orbit coupling, which is left out, narrows the least direct gap by 0.24 eV, and may move the onsets by as much."]}, "run_times": {"this_property": ["HSE06 single point with band energies (36 atoms, 12 k-points, bands at 7 k-points): 55 s on 16 vCPUs (Intel Xeon).", "r²SCAN+rVV10 single point with independent-particle optics (36 atoms, 32 k-points, 224 bands, k·p interpolation between the k-points): 62 s on 16 vCPUs (Intel Xeon).", "r²SCAN+rVV10 single point with independent-particle optics (36 atoms, 32 k-points, 1 k-point for the optics, 60 empty bands): 25 s on 16 vCPUs (Intel Xeon).", "Together these used 38 vCPU-minutes."]}}